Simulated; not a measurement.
{"material": "amorphous SiO₂/largely crystalline HfO₂ with an oxide layer of 50% W and 50% Zr", "family": "dipole layers between amorphous silica and largely crystalline hafnia", "design": {"dopant": "W", "codopant": "Zr", "share": 50}, "added_cations_1e14_per_cm2": {"W": 3.63, "Zr": 3.63}, "method": "Learned potentials made this structure. NEP89 quenched the two films, and PET-MAD relaxed them, and then, with every mass set to 25 u, melted the middle of the stack at 5000 K, held it at 3200 K for 4.5 ps, cooled it to 1400 K in 9 ps and then to 100 K, and relaxed it. r²SCAN at 500 eV (PAW, Γ point, dipole correction) then relaxed it for up to 12 steps, towards 0.12 eV/Å. Atoms tagged 0 stayed where the potentials put them, and those tagged 2 moved as one body. The undoped stacks' and crystalline oxides' values were calculated beforehand in the DFT code, with the same PAW files. A threshold shift is the vacuum step of a blank, which is the same stack with a layer of HfO₂, less this stack's.", "check_against_measurements": "This method missed its check: for six elements, differences between mean shifts were 0.32 V off, where 0.25 was allowed and predicting no change gives 0.44. That supports a large change's direction, and not its size. The other quantities are unchecked. No measured shift was compared for W. No measured shift was compared for Zr.", "limits": "There is no silicon channel, gate metal or fixed charge, and the layer was put at the interface by hand. The potentials have no explicit long-range electrostatics. PET-MAD's energies favour large dipoles more than r²SCAN's do, so it probably exaggerates differences between layers. The slab's free faces can set its gap. The melt's height is fixed by an assumed volume for each oxide, which the added thickness mostly repeats.", "note": "This is one small glass. Its step scatters from glass to glass by 0.6 to 1.2 V, depending on the layer, so only the mean of many is a prediction. A state's shares are as the DFT code divides it among the atoms, and another division would give other shares.", "zero_of_the_shifts": "The blank only adds HfO₂ to HfO₂, which should shift nothing, yet its vacuum step lies 0.26 ± 0.05 V from that of the stack with no layer, for an unknown cause. So the zero of these shifts is unsure by about that much, and those from the blank were mostly more negative than the measured ones. This layer's mean shift is negative from the blank and positive from the stack with no layer, so the calculation doesn't show which way it moves a threshold.", "threshold_shift_of_all_cells_V": {"mean": -0.053, "standard_error": 0.065, "cells": 128, "mean_from_the_stack_with_no_layer": 0.211}, "r2SCAN": {"vacuum_step_hafnia_less_silica_eV": -0.766, "slab_gap_eV": 3.101, "highest_filled_state_shares": {"O": 0.95, "Si": 0.0, "Hf": 0.05, "Zr": 0.0, "W": 0.0}, "lowest_empty_state_shares": {"O": 0.39, "Si": 0.0, "Hf": 0.03, "Zr": 0.06, "W": 0.51}, "threshold_shift_V": -1.059, "largest_force_left_eV_per_angstrom": 0.115, "dopants": {"W": {"effective_coordination_number": 4.25, "oxygen_bond_angstrom": 1.819, "share_of_its_oxygens_on_Si": 0.11, "share_of_its_oxygens_on_Hf": 0.39}, "Zr": {"effective_coordination_number": 5.16, "oxygen_bond_angstrom": 2.083, "share_of_its_oxygens_on_Si": 0.19, "share_of_its_oxygens_on_Hf": 0.38}}, "Si_O_Si_bridges": 45, "oxygens_on_one_Si": 6, "O_O_bonds": 0}, "structure_from_the_learned_potentials": {"cell_angstrom": [10.5, 10.5, 30.0], "elements": "O Si O O O O O O Si Si O O O Si O O O Si O O Si O O O Si Si O Si Si Si Si O O O O O O Si Si O Si O Si O O O O O Si Si O O O Si O O O Si O O Si O Si O O Si Si O O O O O Hf O O O Hf O O O O O O O O O Hf O Hf O O O O O O O Hf O O O O O Hf O Hf O O O Hf O Hf Hf Hf O O O Hf O Hf Hf O O O Hf Hf O Hf O Hf O O Hf O O O Hf O Hf Hf Hf O Hf O O O O O O O O O O Zr O Zr W W O O Zr W W O O O O O O Zr O O O", "tags": "1100001100011111010100011011000110001000100101011100010010010101011010002121112222112222121221221112211112122222121211112112212221221111121221111111111111111111111111111111", "positions_angstrom": [[9.451, 3.953, 12.093], [0.738, 1.224, 9.28], [7.84, 9.416, 5.675], [8.157, 5.403, 7.464], [1.144, 0.239, 5.921], [3.814, 4.537, 5.662], [6.508, 8.901, 10.426], [6.619, 0.912, 9.788], [5.002, 1.686, 6.197], [2.759, 5.348, 6.624], [5.724, 2.92, 5.451], [1.672, 3.644, 12.04], [4.276, 10.206, 9.584], [3.112, 10.234, 10.714], [6.983, 4.698, 11.608], [6.195, 7.515, 12.731], [7.448, 3.324, 8.972], [8.549, 5.095, 11.36], [1.737, 1.59, 8.043], [2.707, 8.679, 10.927], [8.158, 5.497, 5.836], [0.932, 2.723, 5.723], [3.029, 6.828, 6.043], [9.097, 5.072, 9.835], [9.648, 8.014, 11.671], [9.995, 9.21, 8.727], [9.879, 8.454, 10.134], [0.232, 2.982, 11.732], [6.322, 9.556, 6.241], [4.019, 7.942, 6.659], [8.679, 4.283, 8.514], [5.192, 5.694, 10.044], [8.982, 6.544, 11.88], [1.177, 5.092, 6.523], [6.14, 9.698, 7.858], [0.122, 8.522, 5.678], [3.71, 0.58, 11.98], [4.744, 5.787, 8.521], [5.435, 4.437, 5.905], [9.903, 0.354, 8.776], [5.443, 4.478, 11.089], [5.652, 0.36, 5.58], [0.051, 3.935, 6.301], [4.276, 4.415, 12.237], [9.838, 3.474, 7.696], [5.276, 3.077, 10.259], [8.956, 8.503, 7.714], [1.711, 0.422, 10.287], [2.172, 7.795, 12.169], [6.187, 2.324, 9.118], [4.578, 7.365, 8.095], [5.369, 8.294, 5.827], [9.338, 4.465, 5.347], [6.876, 8.805, 12.017], [8.583, 6.984, 5.436], [2.973, 9.179, 6.568], [0.181, 2.46, 10.201], [1.333, 9.26, 6.525], [5.412, 1.902, 7.742], [2.354, 6.203, 11.84], [9.041, 8.372, 6.092], [6.154, 9.979, 12.859], [1.845, 1.586, 6.424], [8.483, 8.984, 12.249], [5.596, 4.886, 7.468], [2.694, 4.805, 12.597], [5.878, 10.002, 9.411], [3.397, 1.702, 6.014], [0.575, 8.074, 12.425], [3.217, 5.222, 8.207], [0.969, 8.95, 8.082], [6.674, 5.241, 5.207], [6.516, 7.648, 24.367], [6.733, 7.493, 18.623], [10.472, 5.91, 24.74], [1.397, 2.266, 20.704], [2.82, 9.436, 19.343], [9.37, 2.478, 21.088], [2.414, 9.406, 24.788], [5.219, 9.397, 24.737], [2.732, 4.15, 22.964], [0.013, 4.161, 22.777], [6.691, 6.012, 20.798], [7.079, 4.24, 19.118], [2.414, 5.9, 24.781], [7.988, 0.651, 22.976], [6.514, 0.649, 24.363], [7.66, 9.402, 24.793], [0.37, 4.136, 20.687], [0.019, 0.652, 22.78], [4.564, 10.181, 14.798], [10.464, 2.413, 24.731], [2.738, 0.651, 22.972], [9.558, 7.576, 19.13], [5.269, 7.642, 22.778], [7.991, 7.655, 22.982], [9.876, 4.021, 16.912], [6.591, 2.15, 20.41], [1.768, 4.188, 19.142], [5.262, 4.147, 22.771], [2.408, 2.405, 24.782], [3.89, 9.657, 17.22], [5.481, 0.501, 20.75], [3.977, 0.615, 19.441], [2.984, 2.474, 19.403], [0.021, 7.667, 22.788], [1.42, 5.956, 20.863], [7.985, 4.157, 22.97], [3.852, 5.9, 23.254], [7.655, 2.402, 24.782], [9.103, 5.905, 23.266], [1.265, 4.154, 24.36], [2.897, 5.835, 19.405], [5.268, 0.644, 22.776], [4.04, 9.269, 21.141], [5.217, 5.893, 24.732], [5.585, 7.701, 20.712], [6.591, 9.395, 20.729], [0.238, 7.704, 20.72], [8.203, 5.978, 19.301], [5.213, 2.4, 24.729], [0.842, 5.421, 16.329], [1.654, 7.59, 18.829], [1.27, 7.655, 24.37], [1.265, 0.654, 24.365], [4.143, 5.969, 21.036], [3.854, 9.401, 23.259], [7.66, 5.898, 24.791], [9.098, 2.406, 23.257], [1.865, 7.688, 15.925], [10.47, 9.413, 24.751], [3.849, 2.401, 23.252], [4.145, 2.493, 21.145], [1.715, 0.388, 15.837], [9.493, 9.387, 21.216], [8.262, 2.535, 19.314], [1.456, 9.372, 20.817], [6.51, 4.15, 24.359], [0.152, 0.513, 20.628], [9.107, 9.406, 23.271], [2.739, 7.653, 22.975], [5.622, 4.15, 20.61], [4.248, 4.135, 19.205], [9.366, 5.866, 21.071], [1.372, 0.354, 18.744], [9.345, 0.75, 19.097], [9.004, 5.956, 17.294], [9.615, 4.178, 19.061], [10.272, 1.795, 12.795], [3.897, 1.976, 14.756], [3.288, 5.715, 17.339], [9.145, 3.622, 14.921], [5.035, 1.062, 13.355], [7.123, 2.014, 13.523], [10.301, 0.757, 17.259], [5.678, 8.704, 17.674], [3.396, 0.722, 16.078], [4.249, 6.533, 15.048], [0.675, 2.558, 16.994], [4.941, 8.183, 14.164], [2.578, 6.083, 15.757], [8.86, 2.128, 14.015], [2.401, 4.954, 14.178], [6.072, 8.315, 15.99], [6.414, 10.207, 18.069], [9.174, 0.893, 15.182], [8.621, 2.415, 17.337], [3.108, 8.242, 13.383], [0.046, 7.43, 17.322], [4.331, 7.917, 18.99], [3.477, 1.926, 17.379], [10.096, 9.223, 16.852]]}, "structure_after_r2SCAN": {"cell_angstrom": [10.5, 10.5, 30.0], "elements": "O Si O O O O O O Si Si O O O Si O O O Si O O Si O O O Si Si O Si Si Si Si O O O O O O Si Si O Si O Si O O O O O Si Si O O O Si O O O Si O O Si O Si O O Si Si O O O O O Hf O O O Hf O O O O O O O O O Hf O Hf O O O O O O O Hf O O O O O Hf O Hf O O O Hf O Hf Hf Hf O O O Hf O Hf Hf O O O Hf Hf O Hf O Hf O O Hf O O O Hf O Hf Hf Hf O Hf O O O O O O O O O O Zr O Zr W W O O Zr W W O O O O O O Zr O O O", "tags": "1100001100011111010100011011000110001000100101011100010010010101011010002121112222112222121221221112211112122222121211112112212221221111121221111111111111111111111111111111", "positions_angstrom": [[9.489, 3.928, 12.082], [0.751, 1.207, 9.284], [7.84, 9.416, 5.675], [8.157, 5.403, 7.464], [1.144, 0.239, 5.921], [3.814, 4.537, 5.662], [6.52, 8.868, 10.394], [6.619, 0.903, 9.786], [5.002, 1.686, 6.197], [2.759, 5.348, 6.624], [5.724, 2.92, 5.451], [1.7, 3.593, 12.007], [4.278, 10.184, 9.582], [3.126, 10.206, 10.728], [7.011, 4.668, 11.592], [6.224, 7.374, 12.652], [7.448, 3.324, 8.972], [8.581, 5.067, 11.362], [1.737, 1.59, 8.043], [2.726, 8.653, 10.951], [8.158, 5.497, 5.836], [0.932, 2.723, 5.723], [3.029, 6.828, 6.043], [9.109, 5.063, 9.83], [9.676, 7.991, 11.67], [9.995, 9.21, 8.727], [9.893, 8.45, 10.133], [0.252, 2.949, 11.723], [6.322, 9.556, 6.241], [4.019, 7.942, 6.659], [8.679, 4.283, 8.514], [5.219, 5.696, 10.033], [9.035, 6.51, 11.877], [1.177, 5.092, 6.523], [6.14, 9.698, 7.858], [0.122, 8.522, 5.678], [3.74, 0.53, 11.993], [4.744, 5.787, 8.521], [5.435, 4.437, 5.905], [9.903, 0.354, 8.776], [5.466, 4.478, 11.077], [5.652, 0.36, 5.58], [0.051, 3.935, 6.301], [4.29, 4.426, 12.207], [9.838, 3.474, 7.696], [5.278, 3.084, 10.24], [8.956, 8.503, 7.714], [1.728, 0.397, 10.28], [2.19, 7.754, 12.183], [6.189, 2.318, 9.119], [4.578, 7.365, 8.095], [5.369, 8.294, 5.827], [9.338, 4.465, 5.347], [6.879, 8.699, 11.98], [8.583, 6.984, 5.436], [2.973, 9.179, 6.568], [0.188, 2.444, 10.187], [1.333, 9.26, 6.525], [5.412, 1.902, 7.742], [2.316, 6.162, 11.825], [9.041, 8.372, 6.092], [6.124, 9.81, 12.865], [1.845, 1.586, 6.424], [8.476, 8.928, 12.235], [5.596, 4.886, 7.468], [2.703, 4.768, 12.568], [5.878, 9.991, 9.412], [3.397, 1.702, 6.014], [0.595, 8.072, 12.434], [3.217, 5.222, 8.207], [0.969, 8.95, 8.082], [6.674, 5.241, 5.207], [6.681, 7.412, 24.362], [6.887, 7.28, 18.566], [10.638, 5.674, 24.735], [1.537, 2.036, 20.705], [2.949, 9.213, 19.334], [9.511, 2.257, 21.083], [2.58, 9.17, 24.783], [5.384, 9.161, 24.732], [2.898, 3.915, 22.959], [0.179, 3.926, 22.772], [6.836, 5.802, 20.773], [7.219, 4.005, 19.128], [2.58, 5.664, 24.776], [8.154, 0.416, 22.971], [6.68, 0.413, 24.359], [7.826, 9.166, 24.788], [0.503, 3.91, 20.683], [0.185, 0.417, 22.775], [4.642, 10.027, 14.802], [10.63, 2.177, 24.726], [2.904, 0.415, 22.967], [9.703, 7.325, 19.129], [5.435, 7.407, 22.774], [8.157, 7.42, 22.978], [9.99, 3.804, 16.904], [6.732, 1.909, 20.399], [1.901, 3.961, 19.14], [5.427, 3.912, 22.766], [2.574, 2.169, 24.777], [4.001, 9.46, 17.209], [5.616, 0.268, 20.744], [4.098, 0.391, 19.45], [3.118, 2.246, 19.417], [0.187, 7.431, 22.783], [1.57, 5.723, 20.868], [8.151, 3.921, 22.966], [4.018, 5.664, 23.249], [7.821, 2.166, 24.777], [9.269, 5.67, 23.262], [1.43, 3.918, 24.355], [3.024, 5.597, 19.404], [5.433, 0.408, 22.771], [4.198, 9.036, 21.13], [5.383, 5.657, 24.727], [5.73, 7.487, 20.711], [6.741, 9.166, 20.721], [0.396, 7.477, 20.714], [8.34, 5.741, 19.299], [5.379, 2.165, 24.724], [0.954, 5.231, 16.345], [1.79, 7.368, 18.847], [1.436, 7.42, 24.365], [1.431, 0.419, 24.36], [4.294, 5.743, 21.02], [4.02, 9.165, 23.254], [7.826, 5.663, 24.786], [9.264, 2.17, 23.252], [1.976, 7.52, 15.986], [10.636, 9.178, 24.746], [4.014, 2.166, 23.248], [4.303, 2.266, 21.139], [1.801, 0.145, 15.845], [9.652, 9.15, 21.2], [8.401, 2.298, 19.316], [1.614, 9.149, 20.821], [6.676, 3.914, 24.354], [0.298, 0.278, 20.62], [9.273, 9.17, 23.266], [2.905, 7.418, 22.97], [5.758, 3.925, 20.599], [4.382, 3.906, 19.2], [9.515, 5.615, 21.064], [1.496, 0.125, 18.739], [9.487, 0.533, 19.095], [9.101, 5.729, 17.282], [9.756, 3.943, 19.04], [10.301, 1.728, 12.751], [3.957, 1.798, 14.793], [3.419, 5.51, 17.329], [9.202, 3.419, 14.92], [5.084, 0.951, 13.388], [7.178, 1.818, 13.532], [10.419, 0.542, 17.249], [5.815, 8.479, 17.655], [3.474, 0.503, 16.106], [4.327, 6.384, 15.02], [0.784, 2.339, 16.942], [5.012, 8.043, 14.136], [2.683, 5.922, 15.768], [8.919, 1.929, 14.02], [2.433, 4.86, 14.15], [6.173, 8.152, 15.94], [6.518, 9.992, 18.072], [9.269, 0.668, 15.145], [8.748, 2.186, 17.324], [3.148, 8.13, 13.403], [0.14, 7.213, 17.314], [4.483, 7.722, 18.962], [3.568, 1.712, 17.396], [10.174, 9.01, 16.851]]}, "run_times": ["melt and quench of 2 cells with the learned potential PET-MAD, 64 runs (172 atoms): 2,809 to 6,011 s each on 4 vCPUs (AMD EPYC, Intel Xeon).", "r²SCAN relaxation, 128 runs (172 atoms): 131 to 934 s each on 16 vCPUs (AMD EPYC, Intel Xeon).", "HSE06 single point, 4 runs (172 atoms): 763 to 1,164 s each on 16 vCPUs (Intel Xeon)."]}